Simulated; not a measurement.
{"formula": "TmVO4", "space_group": "I4_1/amd", "property": "elastic stiffness", "method": {"name": "r²SCAN, from the stresses under strains of about 1% with the atoms relaxed, at 0 K", "program": "our DFT code", "known_error": "In our tests of r²SCAN on semiconductors and insulators without moments, the bulk modulus was typically 6% from the measured one (167 crystals), and the shear modulus 4%, mostly too high (57)."}, "notes": ["The constants are the independent ones, in Voigt's notation, with x along a and y in the plane of a and b.", "The first three moduli are a polycrystal's, as Hill's means of Reuss's and Voigt's bounds, and they give the sound speeds and the Debye temperature. The hydrostatic bulk modulus is a single crystal's, in the limit of zero pressure. The minimum conductivity is Cahill's estimate of what vibrations alone would carry in the same solid fully disordered, at high temperature, and isn't the crystal's.", "An elastically stable crystal can still have unstable vibrations.", "With 4f held in the core, any softening from those electrons' order or their response to a strain is left out. In our tests on 19 such crystals of trivalent lanthanides, eight of them elements, the bulk modulus was typically 4% from the measured one.", "The remaining notes are on the crystal's structure and ground state.", "Tm is calculated as trivalent, with its 4f electrons held in the core, so their moment and levels are left out. Its PAW file is pslibrary's, regenerated with an added f projector that was set by agreement with VASP.", "Tm's empty 4f level may really lie below the conduction band, and narrow the gap.", "The gap in r²SCAN is usually too narrow, unless a real 4f level lies inside it."], "caution": "Some of these results are doubtful; see the notes after them.", "structure": {"origin_choice": 2, "cell": {"a": 7.026, "c": 6.214}, "sites": [["Tm", "4a", 0, 0.75, 0.125], ["V", "4b", 0, 0.25, 0.375], ["O", "16h", 0, 0.0639, 0.199]], "relaxed_in": "r²SCAN", "starting_structure": "a calculated one from the Materials Project"}, "values": {"bulk_modulus_GPa": 153, "shear_modulus_GPa": 58.8, "young_modulus_GPa": 156, "poisson_ratio": 0.33, "elastically_stable": true, "elastic_constants_GPa": {"C11": 279, "C12": 57.2, "C13": 94.9, "C33": 338, "C44": 51.8, "C66": 22.6}, "density_g_per_cm3": 6.15, "hydrostatic_bulk_modulus_GPa": 151, "bulk_modulus_bounds_GPa": [151, 154], "shear_modulus_bounds_GPa": [49.2, 68.5], "universal_anisotropy_index": 2.0, "bulk_over_shear_modulus": 2.6, "young_moduli_along_x_y_z_GPa": [248, 248, 285], "linear_compressibilities_along_x_y_z_per_TPa": [2.55, 2.55, 1.53], "longitudinal_sound_speed_km_per_s": 6.13, "transverse_sound_speed_km_per_s": 3.09, "mean_sound_speed_km_per_s": 3.47, "debye_temperature_K": 442, "minimum_lattice_thermal_conductivity_W_per_m_K": 1.3}, "measured": ["Measured: C66 16 GPa (quoted from Melcher)."], "ground_state": {"method": "r²SCAN", "program": "our DFT code", "energy_above_hull_meV_per_atom": 0, "magnetic_order_without_4f_moments": "none"}, "notes_on_the_results": {"notes": ["The crystal is so anisotropic that its polycrystal's shear modulus, and what follows from that, is only a rough guide."]}, "run_times": {"this_property": ["Our DFT code, r²SCAN relaxation in a fixed cell for the elastic constants, 2 runs (12 atoms, 5×5×5 k-mesh, 5 steps): 8 to 9 s each on 16 vCPUs (AMD EPYC).", "Our DFT code, r²SCAN relaxation in a fixed cell for the elastic constants, 2 runs (12 atoms, 5×5×5 k-mesh, 4 steps): 10 to 18 s each on 4 vCPUs.", "Together these used 6.4 vCPU-minutes."]}}